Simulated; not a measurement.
{"series": "Responses to fields and strains: HfO2 with 2n Gd on cation sites, n Ce on cation sites and n anion vacancies, in a cell of 32 formula units, stress-free", "what_changes": "the number n", "about": "These values are gathered from the members' own records, and the series may have further members that aren't given here. A pair of members is compared in the methods that have both. The methods disagree on it if two put it in opposite orders, each by more than any stated margin, and it's otherwise too close to tell if one is within that margin. Signs are counted likewise. A percentage is null where the mean size is within the margin. Agreement between methods doesn't show that they're right.", "quantities": [{"quantity": "the polar phase's mean static permittivity", "methods_and_checks": ["DFT, for one domain at 0 K, from structures that the learned potential PET-MAD proposed. Each functional has its own relaxations. Against measurements, the static permittivity of stress-free cells in r²SCAN+rVV10 had errors of −31 to +145% (8 values) in HfO2 and its alloys and −11 to +27% (6 values) in ZrO2 and its alloys."], "members": [{"member": "n = 0 (Hf32O64)", "r²SCAN+rVV10": 20.9, "r²SCAN": 21.6, "PBEsol": 22.3, "LDA": 21.1, "HSE06": 20.8}, {"member": "n = 1 (Hf29Gd2CeO63)", "r²SCAN+rVV10": 21.9, "r²SCAN": 22.6, "PBEsol": 23.3, "LDA": 22.2, "HSE06": 21.8}, {"member": "n = 2 (Hf26Gd4Ce2O62)", "note": "In every method the polar cell lies 41% of the way from the pure phase to the tetragonal phase, so its piezoelectric constants can be far from an undistorted one's.", "r²SCAN+rVV10": 25.2, "r²SCAN": 26.2}], "agreement": {"margin": 0.3, "all methods": {"on_each_member's_sign": {"agree": 3, "disagree": 0}, "on_each_pair's_order": {"agree": 3, "disagree": 0}}, "r²SCAN against r²SCAN+rVV10": {"on_each_member's_sign": {"agree": 3, "disagree": 0}, "on_each_pair's_order": {"agree": 3, "disagree": 0}, "mean_difference": 0.8, "mean_absolute_difference_as_percent_of_the_mean_size": 3.5, "mean_absolute_difference_in_changes_between_members_as_percent_of_their_mean_size": 7.0}, "PBEsol against r²SCAN+rVV10": {"on_each_member's_sign": {"agree": 2, "disagree": 0}, "on_each_pair's_order": {"agree": 1, "disagree": 0}, "mean_difference": 1.4, "mean_absolute_difference_as_percent_of_the_mean_size": 6.5, "mean_absolute_difference_in_changes_between_members_as_percent_of_their_mean_size": 0.0}, "LDA against r²SCAN+rVV10": {"on_each_member's_sign": {"agree": 2, "disagree": 0}, "on_each_pair's_order": {"agree": 1, "disagree": 0}, "mean_difference": 0.25, "mean_absolute_difference_as_percent_of_the_mean_size": 1.2, "mean_absolute_difference_in_changes_between_members_as_percent_of_their_mean_size": 10.0}, "HSE06 against r²SCAN+rVV10": {"on_each_member's_sign": {"agree": 2, "disagree": 0}, "on_each_pair's_order": {"agree": 1, "disagree": 0}, "mean_difference": -0.1, "mean_absolute_difference_as_percent_of_the_mean_size": 0.5, "mean_absolute_difference_in_changes_between_members_as_percent_of_their_mean_size": 0.0}}}, {"quantity": "the polar phase's e33, in C/m²", "methods_and_checks": ["DFT, for one domain at 0 K, from structures that the learned potential PET-MAD proposed. Each functional has its own relaxations. Signs are for an axis along the polarisation, as counted from the fluorite structure. This quantity wasn't checked against measurements in HfO2 or ZrO2."], "members": [{"member": "n = 0 (Hf32O64)", "r²SCAN+rVV10": -1.4, "r²SCAN": -1.27, "PBEsol": -1.34, "LDA": -1.47, "HSE06": -1.3}, {"member": "n = 1 (Hf29Gd2CeO63)", "r²SCAN+rVV10": -1.36, "r²SCAN": -1.25, "PBEsol": -1.28, "LDA": -1.41, "HSE06": -1.22}, {"member": "n = 2 (Hf26Gd4Ce2O62)", "note": "In every method the polar cell lies 41% of the way from the pure phase to the tetragonal phase, so its piezoelectric constants can be far from an undistorted one's.", "r²SCAN": -0.49}]}, {"quantity": "the polar phase's d33 with its plane clamped, in pm/V", "methods_and_checks": ["DFT, for one domain at 0 K, from structures that the learned potential PET-MAD proposed. Each functional has its own relaxations. Signs are for an axis along the polarisation, as counted from the fluorite structure. This quantity wasn't checked against measurements in HfO2 or ZrO2."], "members": [{"member": "n = 0 (Hf32O64)", "r²SCAN+rVV10": -3.42, "r²SCAN": -3.1, "PBEsol": -3.42, "LDA": -3.64, "HSE06": -3.11}, {"member": "n = 1 (Hf29Gd2CeO63)", "r²SCAN+rVV10": -3.58, "r²SCAN": -3.27, "PBEsol": -3.47, "LDA": -3.67, "HSE06": -3.14}, {"member": "n = 2 (Hf26Gd4Ce2O62)", "note": "In every method the polar cell lies 41% of the way from the pure phase to the tetragonal phase, so its piezoelectric constants can be far from an undistorted one's.", "r²SCAN": -1.21}]}, {"quantity": "the tetragonal phase's mean static permittivity", "methods_and_checks": ["DFT, for one domain at 0 K, from structures that the learned potential PET-MAD proposed. Each functional has its own relaxations. Against measurements, the static permittivity of stress-free cells in r²SCAN+rVV10 had errors of −31 to +145% (8 values) in HfO2 and its alloys and −11 to +27% (6 values) in ZrO2 and its alloys."], "members": [{"member": "n = 0 (Hf32O64)", "r²SCAN+rVV10": 79.6, "r²SCAN": 122.1, "PBEsol": 85.4, "LDA": 56.2, "HSE06": 81.3}, {"member": "n = 1 (Hf29Gd2CeO63)", "note": "In r²SCAN+rVV10, r²SCAN, PBEsol and HSE06 the tetragonal cell has distorted with the cell's own period, and only 43 to 67% of the Hf and Zr that could have eight bonds keep them. That can halve its permittivity. The other methods are in a less distorted form. In r²SCAN+rVV10 the tetragonal cell would deform if it were wholly free, so its permittivity is only that of a held cell. The other methods weren't tested for that. The tetragonal phase's ions don't respond linearly to fields of ±1 MV/cm in r²SCAN+rVV10, so its linear values may hold only for much smaller ones.", "PBEsol": 37.6, "LDA": 38.1, "HSE06": 37.8}, {"member": "n = 2 (Hf26Gd4Ce2O62)", "note": "In every method the tetragonal cell has distorted with the cell's own period, and only 15 to 36% of the Hf and Zr that could have eight bonds keep them. That can halve its permittivity.", "r²SCAN+rVV10": 28.0, "r²SCAN": 28.6, "PBEsol": 29.6, "LDA": 30.1, "HSE06": 29.0}]}, {"quantity": "the monoclinic phase's mean static permittivity", "methods_and_checks": ["DFT, for one domain at 0 K, from structures that the learned potential PET-MAD proposed. Each functional has its own relaxations. Against measurements, the static permittivity of stress-free cells in r²SCAN+rVV10 had errors of −31 to +145% (8 values) in HfO2 and its alloys and −11 to +27% (6 values) in ZrO2 and its alloys."], "members": [{"member": "n = 0 (Hf32O64)", "r²SCAN+rVV10": 17.3, "r²SCAN": 17.6, "PBEsol": 18.2, "LDA": 17.5, "HSE06": 17.0}, {"member": "n = 1 (Hf29Gd2CeO63)", "r²SCAN+rVV10": 18.1, "r²SCAN": 18.5, "PBEsol": 19.0, "LDA": 18.2, "HSE06": 17.8}, {"member": "n = 2 (Hf26Gd4Ce2O62)", "r²SCAN+rVV10": 18.5, "r²SCAN": 18.9, "PBEsol": 19.2, "LDA": 18.4, "HSE06": 18.0}], "agreement": {"margin": 0.2, "all methods": {"on_each_member's_sign": {"agree": 3, "disagree": 0}, "on_each_pair's_order": {"agree": 2, "disagree": 0, "too_close_to_tell": 1}}, "r²SCAN against r²SCAN+rVV10": {"on_each_member's_sign": {"agree": 3, "disagree": 0}, "on_each_pair's_order": {"agree": 3, "disagree": 0}, "mean_difference": 0.367, "mean_absolute_difference_as_percent_of_the_mean_size": 2.0, "mean_absolute_difference_in_changes_between_members_as_percent_of_their_mean_size": 8.3}, "PBEsol against r²SCAN+rVV10": {"on_each_member's_sign": {"agree": 3, "disagree": 0}, "on_each_pair's_order": {"agree": 2, "disagree": 0, "too_close_to_tell": 1}, "mean_difference": 0.833, "mean_absolute_difference_as_percent_of_the_mean_size": 4.6, "mean_absolute_difference_in_changes_between_members_as_percent_of_their_mean_size": 16.7}, "LDA against r²SCAN+rVV10": {"on_each_member's_sign": {"agree": 3, "disagree": 0}, "on_each_pair's_order": {"agree": 2, "disagree": 0, "too_close_to_tell": 1}, "mean_difference": 0.0667, "mean_absolute_difference_as_percent_of_the_mean_size": 0.7, "mean_absolute_difference_in_changes_between_members_as_percent_of_their_mean_size": 25.0}, "HSE06 against r²SCAN+rVV10": {"on_each_member's_sign": {"agree": 3, "disagree": 0}, "on_each_pair's_order": {"agree": 2, "disagree": 0, "too_close_to_tell": 1}, "mean_difference": -0.367, "mean_absolute_difference_as_percent_of_the_mean_size": 2.0, "mean_absolute_difference_in_changes_between_members_as_percent_of_their_mean_size": 16.7}}}]}